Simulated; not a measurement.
{"formula": "HgMnGa4S8", "space_group": "P-4", "property": "magnetic ordering temperature, exchange couplings and magnons", "method": {"name": "r²SCAN fit to collinear orders' energies, with a classical Monte Carlo", "program": "The DFT code and UppASD 6.0.2", "known_error": "On insulators in our tests, it came within a quarter of the measured ordering temperature for 8 of 17, and was mostly too high."}, "notes": ["The couplings are from the energies of collinear orders, with the relaxed crystal held. 10 runs were made, in cells of up to 28 atoms. The k-meshes have 16 to 27 points.", "The magnons are from linear spin-wave theory without anisotropy.", "The Curie–Weiss temperature is much rougher than an ordering temperature, and can have the wrong sign where couplings compete.", "A coupling's neighbours are the number of such pairs that an atom of its first site has, on average.", "With the same couplings, quantum spins S would have mean-field and Curie–Weiss temperatures (S + 1)/S times as large as these classical ones.", "For Cr, Mn, Fe and Ni, r²SCAN's couplings are about 1.2 to 2.2 times too strong (judging by Alaei et al., arXiv:2504.15764). Classical spins order too low, which partly hides that in the temperature.", "The values leave out spin–orbit coupling.", "The remaining notes are on the crystal's structure and ground state.", "r²SCAN can choose the wrong magnetic order, or give one to a crystal that really has none."], "caution": "The crystal's structure or ground state is in some doubt; see the notes after the results.", "values": {"neel_temperature_K": 9.5, "mean_field_temperature_K": 16, "curie_weiss_temperature_K": -22, "model_keeps_the_order": true, "magnon_bandwidth_meV": 2.0, "fastest_magnon_speed_km_per_s": 1.6, "slowest_magnon_speed_km_per_s": 0.48, "mean_spins_with_what_they_induce_μB": {"Mn": 5.0}, "chief_couplings": [{"pair": "Mn–Mn", "distance_Å": 5.53, "neighbours": 4, "spins": "half opposed", "J_meV": -0.37}, {"pair": "Mn–Mn", "distance_Å": 7.82, "neighbours": 4, "spins": "opposed", "J_meV": -1.03}, {"pair": "Mn–Mn", "distance_Å": 10.26, "neighbours": 2, "spins": "opposed", "J_meV": -0.06}]}, "structure": {"cell": {"a": 5.526, "c": 10.262}, "sites": [["Hg", "1a", 0, 0, 0], ["Mn", "1d", 0.5, 0.5, 0.5], ["Ga", "1b", 0, 0, 0.5], ["Ga", "1c", 0.5, 0.5, 0], ["Ga", "2g", 0, 0.5, 0.2524], ["S", "4h", 0.2357, 0.2414, 0.3709], ["S", "4h", 0.2699, 0.271, 0.8617]], "relaxed_in": "r²SCAN", "starting_structure": "a calculated one, made by putting other elements into a structure from the Materials Project or the Crystallography Open Database and relaxing it with the learned potential PET-OMat"}, "ground_state": {"method": "r²SCAN", "program": "dft", "energy_above_hull_meV_per_atom": 1, "magnetic_order": "antiferromagnetic"}, "notes_on_the_results": {"notes": ["They are fitted to E = −Σ J e·e over pairs of unit vectors, so a positive J favours parallel spins. There are 3 couplings, out to 10.3 Å, which take in those of longer bonds. The fit misses the energies by 0.02 meV per spin, where those energies span 5.0 meV per spin.", "All of one atom's couplings add up to: Mn +4.23 meV. In such a sum each counts as positive where it favours this order. In the model, parallel spins lie 5.0 meV per spin above this order, with the structure held.", "In the model this order is stable against every small turn, so no spiral, canting or other order lies lower.", "The remaining notes are on the crystal's structure and ground state.", "Without a U, the gap in r²SCAN of a compound with moments on an open d shell can be several times too narrow."]}, "run_times": {"this_property": ["r²SCAN single point, 6 runs (28 atoms, spin-polarised): from 13 s (3×3×3 k-mesh) to 21 s (16 k-points) on 16 vCPUs (Intel Xeon), summing to 1.8 min.", "r²SCAN single point, 4 runs (28 atoms, 16 k-points, spin-polarised): 32 to 39 s each on 4 vCPUs (Intel Xeon), summing to 2.4 min.", "UppASD, classical Heisenberg Monte Carlo temperature scan with the model's ground state and spin waves (2 spins and 10 couplings per cell, supercells of some thousands of spins): 17 s on 16 vCPUs (AMD EPYC).", "Together these used 43 vCPU-minutes."]}}